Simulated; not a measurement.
{"formula": "Ti6CON", "space_group": "P4_2nm", "property": "relaxed structure and formation energy", "method": {"name": "r²SCAN", "program": "dft", "known_error": "On compounds other than oxides and halides in our tests, it missed measured formation enthalpies by 0.06 eV per atom and volumes by 1.6% on average. Its competing phases and elements may have used any of our builds. Put on one zero, their energies agreed within 0.13 meV per atom in nine of ten, but about one magnetic run in fifty ended in another state."}, "notes": ["A learned potential took the relaxation's first steps, and DFT finished it. No distortion of lower symmetry was looked for, except any that an order of spins or orbitals brings, so the crystal may be unstable against one.", "The hull is built from a list of measured and predicted phases of these elements, in the same method. Most of those were relaxed by a learned potential and then loosely by DFT, which in a few left the potential's cell as it was.", "In our tests the cohesive energies of 22 transition metals missed by 0.4 eV per atom on average, and a compound carries its elements' errors in proportion.", "The states at the Fermi level are averaged over about 0.1 eV.", "A label such as Ti1 counts that element's sites, in the structure's order.", "The formation energy is relative to ω-Ti (lower in r²SCAN than its usual form), graphite, O₂ molecules and N₂ molecules.", "Our list of phases has no other structure of this formula, so none was compared."], "values": {"formation_energy_eV_per_atom": -1.407, "energy_above_hull_meV_per_atom": 8, "cohesive_energy_eV_per_atom": 6.22, "band_gap_eV": 0.0, "states_at_fermi_level_per_eV_per_atom": 0.48, "unenhanced_sommerfeld_coefficient_mJ_per_K2_per_mol_of_atoms": 1.12, "density_g_per_cm3": 4.86, "volume_Å3_per_atom": 12.49, "magnetic_order": "none", "dimensions_of_bonding": 3, "is_polar": true, "nearest_neighbours_Å": {"Ti–C": 2.07, "Ti–N": 2.07, "Ti–O": 2.09}, "neighbours": {"Ti1": "1 N at 2.07 Å, 1 O at 2.10 Å, 1 C at 2.10 Å and 11 Ti at 2.83 to 3.09 Å", "Ti2": "1 C at 2.07 Å, 1 N at 2.08 Å, 1 O at 2.09 Å and 11 Ti at 2.88 to 3.03 Å", "Ti3": "1 N at 2.07 Å, 1 O at 2.09 Å, 1 C at 2.11 Å and 11 Ti at 2.88 to 3.09 Å", "C": "6 Ti (2 at 2.07, 2 at 2.10 and 2 at 2.11 Å) [CTi₆ octahedron, angles 84 to 95°]", "O": "6 Ti (4 at 2.09 and 2 at 2.10 Å) [OTi₆ octahedron, angles 87 to 93°]", "N": "6 Ti (4 at 2.07 and 2 at 2.08 Å) [NTi₆ octahedron, angles 86 to 93°]"}, "lowest_mixture_of_other_formulas": [{"formula": "Ti3CN", "space_group": "C2/m", "share_of_atoms": 0.556, "formation_energy_eV_per_atom": -1.323, "structure_is_from": "our own calculations"}, {"formula": "Ti3O", "space_group": "Cmmm", "share_of_atoms": 0.444, "formation_energy_eV_per_atom": -1.531, "structure_is_from": "our own calculations"}], "energy_above_that_mixture_meV_per_atom": 8}, "structure": {"cell": {"a": 4.961, "c": 9.137}, "sites": [["Ti", "4c", 0.2014, 0.2014, 0], ["Ti", "4c", 0.2051, 0.2051, 0.3296], ["Ti", "4c", 0.2053, 0.2053, 0.6613], ["C", "2a", 0, 0, 0.8294], ["O", "2a", 0, 0, 0.496], ["N", "2a", 0, 0, 0.1655]], "relaxed_in": "r²SCAN", "before_relaxation": {"source": "a calculated one from the Alexandria database", "space_group": "P4_2nm", "cell": {"a": 4.983, "c": 9.183}, "sites": [["Ti", "4c", 0.2014, 0.2014, 0], ["Ti", "4c", 0.2046, 0.2046, 0.3299], ["Ti", "4c", 0.2054, 0.2054, 0.6625], ["C", "2a", 0, 0, 0.8301], ["O", "2a", 0, 0, 0.4969], ["N", "2a", 0, 0, 0.1654]]}}, "notes_on_the_results": {"notes": ["Through its 1 C, 1 O and 1 N, each Ti shares an edge with 1 Ti, and corners with 13 Ti (Ti–N/O/C–Ti 89 to 180°).", "The Ti₃O in the mixture lies 6 meV per atom below a measured form, which is in space group P-31c (COD 1529954).", "No lower state came from starting with parallel spins."]}, "run_times": {"relaxation_and_ground_state": ["The learned potential PET-MAD, first guess at the structure, which DFT may not use (18 atoms): 28 s on 4 vCPUs (AMD EPYC).", "r²SCAN single point, 5 runs (18 atoms): from 20 s (150 k-points, light settings) to 43 s (384 k-points) on 4 vCPUs (Intel Xeon), summing to 2.7 min.", "r²SCAN relaxation (18 atoms, 192 k-points, 5 steps): 11 s on 16 vCPUs (AMD EPYC).", "r²SCAN single point with band energies (18 atoms, 192 k-points, bands at 123 k-points): 15 s on 16 vCPUs (AMD EPYC).", "Together these used 19 vCPU-minutes."]}}